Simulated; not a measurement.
{"formula": "BaRh2Ga", "space_group": "R-3m", "property": "orbital make-up of the electronic states", "method": {"name": "r²SCAN, with Löwdin's projections of the states", "program": "our DFT code", "known_error": "In our tests on 61 crystals, our DFT code and VASP agreed within 0.05 eV on a centre and 1 point on a share nine times in ten, but another choice of orbitals often changes a share by 10 to 60% of itself, and typically moves a centre by 0.1 eV, or by 0.3 for an early metal's d and 0.7 for a metal's p."}, "notes": ["Our DFT code projects the states on free atoms' orbitals, made orthogonal by Löwdin's method, and our own script averages over energy, so counts and shares are approximate.", "A shell's centre is the mean energy of the middle 80% of its filled states, over all its element's atoms, and its marks are the means around their 10% and 90% points. Its count includes its share of the bonds, so a formally empty shell has one too.", "Energies are from the Fermi level, and states are counted down to −12 eV, or −17 for Ba 5p, Ga 4s and Ga 4p. A shell may have gaps between its marks, so its centre is a mean and needn't be a level. Weight in a distant band can pull a mark far out, and the centre too.", "Densities of states are of both spins, and are converged to about 5%, except beside narrow peaks and in dips. Those at the Fermi level are averaged over about 0.1 eV, so beside a steep edge they take in its tail.", "The rest of the states lies in shells that aren't named, such as most elements' outer s, or in no orbital, as between the atoms. Most metals' empty p shells aren't projected on, so their neighbours' counts and shares take in part of that weight.", "The empty d shell of Ba is projected on for the shares, and not for the counts.", "The d shell of Ba is wide enough to take in part of the neighbours' states, so its weight at the Fermi level can be too high.", "These states are calculated without spin–orbit coupling, which would split Ba 5p."], "structure": {"cell": {"a": 4.437, "c": 16.732}, "sites": [["Ba", "3a", 0, 0, 0], ["Rh", "6c", 0, 0, 0.1791], ["Ga", "3b", 0, 0, 0.5]], "relaxed_in": "r²SCAN", "starting_structure": "a calculated one from the Alexandria database"}, "values": {"filled_shells": {"Ba 5p": {"electrons_per_atom": 6.0, "centre_eV": -13.81, "lower_mark_eV": -14.0, "upper_mark_eV": -13.5}, "Rh 4d": {"electrons_per_atom": 8.5, "centre_eV": -2.44, "lower_mark_eV": -4.3, "upper_mark_eV": -0.7}, "Ga 4s": {"electrons_per_atom": 1.3, "centre_eV": -6.85, "lower_mark_eV": -7.9, "upper_mark_eV": -2.6}, "Ga 4p": {"electrons_per_atom": 2.3, "centre_eV": -2.9, "lower_mark_eV": -5.1, "upper_mark_eV": -0.9}}, "states_at_the_fermi_level_per_eV_per_atom": 0.78, "mean_states_per_eV_per_atom_in_ranges_from_the_fermi_level": {"−1.5 to 0 eV": 0.98, "−0.3 to 0 eV": 0.5, "0 to 0.3 eV": 0.81, "0 to 1.5 eV": 0.69}, "shares_at_the_fermi_level_percent": {"Rh 4d": 71, "Ga 4p": 15, "Ba 5d": 8, "Ga 4s": 1, "the rest": 5}, "states_at_the_fermi_level_per_eV_per_atom_of_its_element": {"Ba 5d": 0.26, "Rh 4d": 1.09, "Ga 4s": 0.036, "Ga 4p": 0.45}}, "ground_state": {"method": "r²SCAN", "program": "our DFT code", "energy_above_hull_meV_per_atom": 48, "magnetic_order": "none"}, "notes_on_the_results": {"notes": ["Within 1.5 eV of the Fermi level the density of states, per eV and atom and averaged over about 0.1 eV, is highest (1.89) at −1.45 eV. It stays above half of that from −1.73 to −1.07 eV, which reaches beyond those 1.5 eV. Within 1.5 eV of the Fermi level it is lowest (0.32) at −0.35 eV."]}, "run_times": {"this_property": ["Our DFT code, r²SCAN single point with density of states, 2 runs (4 atoms, 10×10×10 k-mesh, 18×18×18 k-mesh for the density of states): 13 to 17 s each on 16 vCPUs (AMD EPYC).", "Of these, the runs added for the analysis of the shells (methods run: r²SCAN) used 4.5 vCPU-minutes.", "Of these, the runs added for the analysis of the Fermi level (methods run: r²SCAN) used 3.5 vCPU-minutes.", "A calculation may also rest on runs that weren't added for it."]}}